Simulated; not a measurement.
{"formula": "PtC8H12S4", "space_group": "P-1", "property": "relaxed structure and formation energy", "method": {"name": "r²SCAN+rVV10", "program": "dft", "known_error": "On molecular and organic crystals with hydrogen in our tests, none with a Hubbard U, it put 14 formation energies 0.1 eV per atom below their measured enthalpies, and made volumes 5% too small, on average. Its competing phases and elements may have used any of our builds. Put on one zero, their energies agreed within 0.13 meV per atom in nine of ten, but about one magnetic run in fifty ended in another state."}, "notes": ["The values with spin–orbit coupling rest on a further run, with no atom moved. All the others leave it out.", "The hull is built from a list of measured and predicted phases of these elements, in the same method. Most of those were relaxed by a learned potential and then loosely by DFT, which in a few left the potential's cell as it was.", "In our tests the cohesive energies of 22 transition metals missed by 0.4 eV per atom on average, and a compound carries its elements' errors in proportion.", "The formation energy leaves out zero-point energy, which matters with so much hydrogen.", "The cohesive energy is relative to free atoms, and not to free molecules.", "An organic compound can lie far above the hull and still keep, since its bonds change only over high barriers.", "A label such as C1 counts that element's sites, in the structure's order.", "Our list of phases has no other structure of this formula, so none was compared."], "caution": "Some of these results are doubtful; see the notes after them.", "structure": {"cell": {"a": 6.905, "b": 7.147, "c": 7.448, "alpha": 61.9, "beta": 62.47, "gamma": 88.5}, "sites": [["Pt", "1a", 0, 0, 0], ["C", "2i", 0.159, 0.7505, 0.7191], ["C", "2i", 0.1665, 0.6479, 0.5823], ["C", "2i", 0.3227, 0.7501, 0.7778], ["C", "2i", 0.4861, 0.3525, 0.2942], ["H", "2i", 0.0221, 0.6574, 0.5576], ["H", "2i", 0.1684, 0.4754, 0.674], ["H", "2i", 0.3197, 0.7305, 0.4072], ["H", "2i", 0.376, 0.3409, 0.2304], ["H", "2i", 0.3855, 0.2716, 0.4875], ["H", "2i", 0.4506, 0.4747, 0.7758], ["S", "2i", 0.0566, 0.1303, 0.1992], ["S", "2i", 0.3107, 0.8665, 0.9354]], "relaxed_in": "r²SCAN+rVV10", "before_relaxation": {"source": "a measured one from the Crystallography Open Database", "space_group": "P-1", "cell": {"a": 6.978, "b": 7.191, "c": 7.52, "alpha": 62.62, "beta": 62.44, "gamma": 88.56}, "sites": [["Pt", "1a", 0, 0, 0], ["C", "2i", 0.1576, 0.7515, 0.7204], ["C", "2i", 0.1628, 0.6478, 0.5855], ["C", "2i", 0.3205, 0.7538, 0.7769], ["C", "2i", 0.4869, 0.3472, 0.2951], ["H", "2i", 0.0278, 0.6527, 0.5749], ["H", "2i", 0.1702, 0.4974, 0.6645], ["H", "2i", 0.2939, 0.7256, 0.4287], ["H", "2i", 0.3901, 0.328, 0.2403], ["H", "2i", 0.402, 0.2779, 0.465], ["H", "2i", 0.4567, 0.4985, 0.7731], ["S", "2i", 0.0579, 0.1327, 0.1947], ["S", "2i", 0.3103, 0.8722, 0.9313]]}}, "values": {"formation_energy_eV_per_atom": -0.119, "energy_above_hull_meV_per_atom": 89, "cohesive_energy_eV_per_atom": 4.44, "band_gap_eV": 0.45, "gap_is_direct": true, "least_direct_gap_eV": 0.45, "density_g_per_cm3": 2.57, "volume_Å3_per_atom": 11.15, "magnetic_order": "none", "formation_energy_with_spin_orbit_eV_per_atom": -0.118, "band_gap_with_spin_orbit_eV": 0.46, "least_direct_gap_with_spin_orbit_eV": 0.46, "dimensions_of_bonding": 0, "is_polar": false, "nearest_neighbours_Å": {"C–H": 1.09, "C–C": 1.39, "C–S": 1.7, "Pt–S": 2.25}, "neighbours": {"Pt": "4 S (2 at 2.25 and 2 at 2.26 Å) [PtS₄ square]", "C1 and C3": "2 C at 1.39 to 1.49 Å (121° apart) and 1 S at 1.70 Å", "C2 and C4": "3 H at 1.09 to 1.10 Å and 1 C at 1.49 Å", "H1, H2, H3, H4, H5 and H6": "1 C at 1.09 to 1.10 Å", "S1 and S2": "1 C at 1.70 Å and 1 Pt at 2.25 to 2.26 Å (C–S–Pt 105 to 106°)"}, "lowest_mixture_of_other_formulas": [{"formula": "CH4", "space_group": "I-43m", "share_of_atoms": 0.6, "formation_energy_eV_per_atom": -0.258, "structure_is_from": "the Materials Project"}, {"formula": "C", "share_of_atoms": 0.2}, {"formula": "PtS2", "space_group": "P-3m1", "share_of_atoms": 0.12, "formation_energy_eV_per_atom": -0.444, "structure_is_from": "the Materials Project"}, {"formula": "S", "share_of_atoms": 0.08}], "energy_above_that_mixture_meV_per_atom": 89}, "measured": ["Measured at 100 K: a = 6.978 Å, b = 7.191 Å, c = 7.520 Å, α = 62.62°, β = 62.44° and γ = 88.56° (Chandrasekaran et al., Inorganic chemistry, 2014; COD 4340824). The relaxed volume is 3.4% smaller. In the measured cell, the relaxed fractional coordinates put every atom but H within 0.04 Å of its measured place, and every H within 0.17 Å. A measured place of H is often rough, above all where it was found with X-rays, which hardly see H and put it too near the atom that it is bonded to.", "Measured: volume 11.54 Å³/atom (100 K, diffraction)."], "notes_on_the_results": {"notes": ["DFT reaches this structure both by itself and after a learned potential has taken the relaxation's first steps. No distortion of lower symmetry was looked for, except any that an order of spins or orbitals brings, so the crystal may be unstable against one.", "With a gap as narrow as this crystal's, r²SCAN+rVV10 can put the wrong valley lowest, as it does in Ge.", "The strongest bonds, judged by their lengths, form separate PtC₈H₁₂S₄ groups, and the shortest contact between those is H–H at 2.46 Å. Between atoms other than H it is C–C at 3.60 Å.", "The formation energy is relative to fcc Pt, graphite, H₂ molecules and orthorhombic S₈.", "No moments survive from a start with parallel spins.", "The band gap is direct, at Γ.", "In r²SCAN+rVV10, a gap as narrow as this crystal's is often half the real one, or less."]}, "run_times": {"relaxation_and_ground_state": ["The learned potential PET-MAD, first guess at the structure, which DFT may not use (25 atoms): 20 s on 4 vCPUs (AMD EPYC).", "r²SCAN+rVV10 single point, 6 runs (25 atoms): from 7 s (48 k-points) to 14 s (150 k-points, spin-polarised) on 16 vCPUs (AMD EPYC), summing to 66 s.", "r²SCAN+rVV10 relaxation, 4 runs (25 atoms): from 12 s (36 k-points, 7 steps) to 31 s (4×4×4 k-mesh, 12 steps) on 16 vCPUs (AMD EPYC), summing to 77 s.", "r²SCAN+rVV10 single point with band energies, 3 runs (25 atoms, 100 k-points): from 8 s (bands at 22 k-points) to 16 s (bands at 277 k-points) on 16 vCPUs (AMD EPYC), summing to 36 s.", "r²SCAN+rVV10+SOC single point with band energies (25 atoms, 48 k-points, bands at 13 k-points): 15 s on 16 vCPUs (AMD EPYC).", "Together these used 53 vCPU-minutes."]}}